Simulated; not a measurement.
{"formula": "KSH", "space_group": "P2_1/m", "property": "lattice thermal conductivity", "of": {"temperature_K": 300}, "method": {"name": "the phonons' Boltzmann equation with three-phonon, four-phonon and isotope scattering, and wave-like tunnelling between branches, on forces from r²SCAN", "program": "The DFT code, phono3py 4.13 and FourPhonon 1.3, with our own scripts for the force constants", "known_error": "In our tests near 300 K, some in PBEsol, crystals that were too anharmonic for this method or had imaginary modes came out at 0.3 to 4 times the measured value."}, "notes": ["The crystal is taken as perfectly ordered, and any mixing of its elements on one kind of site, as in a solid solution, would usually lower the conductivity, and greatly if their masses differ widely.", "Wavevectors q are in the reciprocal axes of the conventional cell.", "The remaining notes are on the crystal's structure and ground state.", "The gap in r²SCAN is typically 20 to 30% too narrow, by our tests."], "caution": "Some of these results are doubtful; see the notes after them.", "structure": {"cell": {"a": 4.363, "b": 4.921, "c": 6.588, "beta": 100.96}, "sites": [["K", "2e", 0.2351, 0.25, 0.2622], ["H", "2e", 0.5276, 0.25, 0.8962], ["S", "2e", 0.2578, 0.25, 0.7578]], "relaxed_in": "r²SCAN", "starting_structure": "a calculated one from the Materials Project"}, "values": {"conductivity_W_per_m_K": null}, "ground_state": {"method": "r²SCAN", "program": "dft", "energy_above_hull_meV_per_atom": 0, "magnetic_order": "none"}, "notes_on_the_results": {"notes": ["The conductivity isn't settled, since in displacements as large as thermal motion's at 300 K the cubic forces are 32.0% of the harmonic ones, and we trust force constants of the lattice at rest only up to 30%. The fitted force constants give no imaginary phonon.", "The calculation gives its phonons a mean width of 44.7% of their frequencies, counting none as over 100%, which is too wide for the method, whose limit is 8%. That width may be the method's error, since the crystal has stiff bonds, with phonons up to 2652 cm⁻¹, and where such bonds swing, as in a molecular ion, this method can overstate four-phonon scattering. Without four-phonon scattering, whose calculated rates are unsure once they are so high, the mean width would be 7.1%. The solution itself came to 1.29 W/(m K), as a mean over directions. That and the figures below may be far off, and count as no values. In our tests, crystals that were too anharmonic mostly came out at 0.4 to 0.9 times their measured conductivities, but CuI at 4 times. The force constants were fitted to the forces in 244 randomly displaced supercells, with Born charges found by perturbation theory with r²SCAN.", "By direction, the solution came to 1.83 W/(m K) along a, 0.51 along b and 1.11 along c, and its principal values are 0.51, 0.51 and 2.85. The lowest lies 30° from c.", "The heat capacity is 1.47 MJ/(m³ K). In displacements as large as classical thermal motion's, the cubic forces are 32% of the harmonic ones. The strongest bonds set that figure, which says little of a loosely held atom. Over all the modes, most of which carry little heat, the phonons' widths are on average 44.7% of their frequencies, and would be 7.1% without four-phonon scattering. Four-phonon collisions make 70% of the scattering of those that carry the heat.", "Half of the heat is carried by phonons below 58 cm⁻¹, and nine tenths below 122, in a spectrum that reaches 2652 and whose widest gap runs from 434 to 2645. Half is carried by free paths of over 1.4 nm, in modes that hold 3.7% of the heat capacity. Half is carried by phonons that are faster than 2.3 km/s, and half by those that live longer than 0.58 ps. These medians follow whichever modes still carry the heat, so more scattering can raise them. Those figures are of the mean over directions. In the worst one, half of the heat is carried by modes that hold 2.3% of the heat capacity, and the carriers' velocities have a median component that way of 1.8 km/s, and their lifetimes a median of 0.54 ps. In the best, those are 1.4%, 1.8 km/s and 0.90 ps.", "By frequency, in steps of 20 cm⁻¹ from zero, the shares of the heat are 7, 23, 23, 20, 11, 6, 4 and 3%, with 3% above 160. By branch, counted from the lowest at each wavevector, the first 6 carry 25, 21, 22, 9, 7 and 4%, and the other 12 together 11%.", "These are the 8 modes with the largest shares of the heat on this mesh of 2,145 wavevectors, each with its number of equivalent wavevectors, its frequency, speed and lifetime, and their joint share: branch 3 at q = (1/15, 0, 0), ×2, 19 cm⁻¹, 3.6 km/s, 7.1 ps, 1.5%; branch 3 at q = (0, 1/13, 1/11), ×4, 26 cm⁻¹, 3.7 km/s, 3.2 ps, 1.2%; branch 3 at q = (1/15, 0, 1/11), ×2, 27 cm⁻¹, 3.7 km/s, 6.6 ps, 1.1%; branch 3 at q = (0, 1/13, 0), ×2, 21 cm⁻¹, 4.0 km/s, 3.8 ps, 1.0%; branch 3 at q = (0, 0, 1/11), ×2, 22 cm⁻¹, 4.6 km/s, 3.3 ps, 1.0%; branch 3 at q = (1/15, 1/13, 0), ×4, 34 cm⁻¹, 4.5 km/s, 1.7 ps, 0.9%; branch 3 at q = (1/15, 1/13, 1/11), ×4, 36 cm⁻¹, 4.2 km/s, 2.0 ps, 0.8%; branch 1 at q = (2/15, 0, 0), ×2, 17 cm⁻¹, 1.9 km/s, 19 ps, 0.8%. The modes nearest Γ also stand for the longer waves that the mesh misses, so their shares, and those of the lowest frequencies, depend on the mesh. The four-phonon rates are sampled at random, so the lifetime and share of a mode that is scattered mostly that way can be far off.", "It would be 124% higher without four-phonon scattering, the same with one isotope of each element, and the same by relaxation times, which treat every collision as resisting the flow. Tunnelling between modes gives 75% of it, or 0.97 W/(m K), which is left out of the shares of the heat above. In grains of 100 nm, whose walls scatter every phonon, it is 1.28 W/(m K), or 99% as much. That includes 0.97 W/(m K) of tunnelling, which was calculated again with the walls' scattering added to the modes' widths. Of the heat in those grains, tunnelling aside, half is carried below 59 cm⁻¹ and nine tenths below 123, and the lowest three branches carry 67%. With tunnelling, the conductivity within such a grain is 1.81 W/(m K) along a, 0.50 along b and 1.10 along c. Tunnelling isn't calculated again for the mean values without four-phonon scattering and with one isotope of each element, but is held at 0.97 W/(m K).", "By the fitted force constants, the lowest optical mode at Γ is 55 cm⁻¹, moving the atoms mostly along b, with 53% of its kinetic energy on K and 45% on S; and the lowest mode of the waves that double the cell, at q = (0, 0, 1/2), is 33 cm⁻¹, moving the atoms mostly along b, with 59% of its kinetic energy on K and 38% on S. Under 40 cm⁻¹ the fit can be off by tens of cm⁻¹, and can hide a weak instability. A mode can be low because its atoms are heavy, so these shares needn't show which atom is held most loosely.", "At 300 K its phonons are strongly damped. Heat then also shifts their frequencies, which is left out, and can change the value by a third or more. The widths and the four-phonon share may be too high, and the conductivity too low, since the crystal has stiff bonds, with phonons up to 2652 cm⁻¹, and where such bonds swing, as in a molecular ion, this method can overstate four-phonon scattering. Hydrogen's zero-point motion is large, and its effect on the force constants is left out. In our test, r²SCAN gave LiH 1.5 times its measured conductivity, and NaH 3 times a pressed pellet's.", "A separate calculation of its harmonic spectrum, by frozen waves, found no imaginary mode at its own wavevectors."]}, "run_times": {"this_property": ["Drawing of randomly displaced supercells: 2 s on 4 vCPUs (AMD EPYC).", "r²SCAN single point, 234 runs: from 7 s (18 atoms, 12 k-points) to 19 s (30 atoms, 12 k-points) on 4 vCPUs (AMD EPYC), summing to 45 min.", "r²SCAN single point, 14 runs: from 5 s (30 atoms, 16 k-points) to 11 s (30 atoms, 3×3×3 k-mesh) on 16 vCPUs (AMD EPYC), summing to 1.8 min.", "r²SCAN DFPT permittivity and Born charges with their ground state (6 atoms, 72 k-points, further k-points of its own for the field's response): 7 s on 16 vCPUs (AMD EPYC).", "phono3py and FourPhonon, phonon Boltzmann transport with three-phonon scattering and randomly sampled four-phonon processes, after a fit of force constants to given forces (6 atoms, 2,145 three-phonon q-points): 5.5 min on 16 vCPUs (AMD EPYC).", "Together these used 5.0 vCPU-hours."]}}